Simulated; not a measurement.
{"material": "amorphous SiO₂/largely crystalline HfO₂ with an oxide layer of 75% Ge and 25% Pm", "family": "dipole layers between amorphous silica and largely crystalline hafnia", "design": {"dopant": "Ge", "codopant": "Pm", "share": 25}, "added_cations_1e14_per_cm2": {"Ge": 5.44, "Pm": 1.81}, "method": "Learned potentials made this structure. NEP89 quenched the two films, and PET-MAD relaxed them, and then, with every mass set to 25 u, melted the middle of the stack at 5000 K, held it at 3200 K for 4.5 ps, cooled it to 1400 K in 9 ps and then to 100 K, and relaxed it. r²SCAN in our DFT code at 500 eV (PAW, Γ point, dipole correction) then relaxed it for up to 12 steps, towards 0.12 eV/Å. Atoms tagged 0 stayed where the potentials put them, and those tagged 2 moved as one body. The undoped stacks' and crystalline oxides' values were calculated beforehand in our DFT code, with the same PAW files. A threshold shift is the vacuum step of a blank, which is the same stack with a layer of HfO₂, less this stack's. The learned potential is poor for open 4f shells, so it melted La in place of Pm, and only the DFT relaxation tells the two apart. There Pm is trivalent, with its 4f electrons held in the core, so their levels are left out of the gap.", "check_against_measurements": "This method missed its check: for six elements, differences between mean shifts were 0.32 V off, where 0.25 was allowed and predicting no change gives 0.44. That supports a large change's direction, and not its size. The other quantities are unchecked. No measured shift was compared for Ge. No measured shift was compared for Pm.", "limits": "There is no silicon channel, gate metal or fixed charge, and the layer was put at the interface by hand. The potentials have no explicit long-range electrostatics. PET-MAD's energies favour large dipoles more than r²SCAN's do, so it probably exaggerates differences between layers. The slab's free faces can set its gap. The melt's height is fixed by an assumed volume for each oxide, which the added thickness mostly repeats.", "note": "This is one small glass. Its step scatters from glass to glass by 0.6 to 1.2 V, depending on the layer, so only the mean of many is a prediction. A state's shares are as our DFT code divides it among the atoms, and another division would give other shares.", "caution": "Some of these results are doubtful; see the notes after them.", "zero_of_the_shifts": "The blank only adds HfO₂ to HfO₂, which should shift nothing, yet its vacuum step lies 0.26 ± 0.05 V from that of the stack with no layer, for an unknown cause. So the zero of these shifts is unsure by about that much, and those from the blank were mostly more negative than the measured ones. This layer's mean shift is negative from the blank and positive from the stack with no layer, so the calculation doesn't show which way it moves a threshold.", "threshold_shift_of_all_cells_V": {"mean": -0.128, "standard_error": 0.075, "cells": 126, "mean_from_the_stack_with_no_layer": 0.147}, "r2SCAN": {"vacuum_step_hafnia_less_silica_eV": -1.725, "slab_gap_eV": 4.241, "highest_filled_state_shares": {"O": 0.95, "Si": 0.02, "Hf": 0.01, "Pm": 0.01, "Ge": 0.0}, "lowest_empty_state_shares": {"O": 0.6, "Si": 0.03, "Hf": 0.16, "Pm": 0.02, "Ge": 0.19}, "threshold_shift_V": 0.343, "largest_force_left_eV_per_angstrom": 0.59, "dopants": {"Ge": {"effective_coordination_number": 4.21, "oxygen_bond_angstrom": 1.785, "share_of_its_oxygens_on_Si": 0.29, "share_of_its_oxygens_on_Hf": 0.57}, "Pm": {"effective_coordination_number": 4.81, "oxygen_bond_angstrom": 2.335, "share_of_its_oxygens_on_Si": 0.27, "share_of_its_oxygens_on_Hf": 0.73}}, "Si_O_Si_bridges": 42, "oxygens_on_one_Si": 12, "O_O_bonds": 0}, "structure_from_the_learned_potentials": {"cell_angstrom": [10.5, 10.5, 29.0], "elements": "O O O O O O O O Si O Si O O O Si O Si O O Si O Si O O Si Si Si O O O Si O O O Si O Si O O O Si O O O O O O O O Si Si Si Si O Si O O O O Si O O Si O Si O Si O O O Si Si Hf O O Hf Hf O O O O Hf O O O O O Hf O Hf O O O O Hf O O Hf O Hf O Hf O O O O O O Hf O O O O Hf Hf Hf O Hf O O Hf O O O Hf O Hf O O O Hf Hf O O Hf O Hf O O O Hf O Hf O O O O Pm O O O Pm Ge Ge O Ge O O Ge O O O O O O Ge Ge", "tags": "00101010110110110010100000011110010101010110100010100010111100111010101121212222121221211112112121121212221122221211212211212212212211211112121111111111111111111111111", "positions_angstrom": [[5.346, 7.885, 5.394], [6.791, 5.822, 5.795], [10.325, 0.074, 11.888], [0.037, 2.566, 6.61], [5.402, 6.411, 14.166], [3.437, 4.273, 8.029], [9.566, 2.096, 13.798], [1.665, 0.792, 5.642], [3.709, 7.954, 11.537], [5.835, 0.399, 9.956], [1.586, 2.216, 6.404], [7.291, 4.94, 9.829], [0.599, 10.04, 9.535], [2.336, 8.826, 7.14], [7.125, 10.202, 9.219], [1.752, 3.458, 9.88], [7.77, 0.373, 6.242], [4.191, 5.452, 5.77], [5.708, 5.068, 11.883], [1.474, 7.513, 7.617], [3.989, 0.796, 11.898], [8.383, 5.905, 6.064], [7.542, 0.557, 7.838], [5.347, 9.317, 7.59], [9.937, 8.491, 5.854], [5.214, 8.133, 8.705], [2.143, 9.734, 5.779], [2.262, 8.707, 11.422], [8.085, 6.161, 12.021], [4.34, 7.83, 10.025], [9.972, 0.39, 10.37], [5.153, 6.782, 7.79], [8.458, 3.424, 7.929], [4.077, 2.246, 9.696], [2.932, 2.97, 8.844], [3.218, 10.216, 9.579], [5.375, 6.476, 6.192], [10.305, 6.904, 13.289], [8.534, 5.994, 7.689], [4.686, 8.813, 12.494], [9.028, 3.075, 6.431], [8.619, 9.778, 15.395], [9.914, 4.662, 9.631], [8.937, 9.77, 5.943], [7.906, 3.53, 12.049], [9.098, 7.178, 5.317], [3.725, 9.862, 5.338], [1.899, 6.135, 6.837], [8.473, 10.369, 10.091], [8.52, 4.809, 8.799], [8.792, 6.307, 13.451], [2.922, 4.879, 6.598], [5.168, 9.394, 5.962], [10.449, 7.977, 7.308], [0.038, 7.938, 18.566], [0.84, 8.941, 5.075], [6.733, 8.59, 9.277], [10.092, 1.982, 10.031], [2.193, 2.861, 15.956], [0.211, 3.446, 10.378], [6.382, 10.398, 5.529], [2.355, 1.893, 7.79], [1.937, 9.21, 9.887], [3.557, 6.496, 12.226], [4.632, 5.546, 12.997], [8.192, 1.866, 5.734], [4.29, 0.752, 10.3], [2.261, 3.598, 5.806], [1.765, 7.704, 9.194], [8.988, 4.465, 5.579], [9.261, 3.424, 12.987], [7.231, 4.892, 11.439], [4.074, 2.428, 23.5], [5.684, 1.202, 13.884], [2.785, 4.181, 23.87], [8.074, 3.953, 16.389], [1.409, 4.18, 22.4], [0.287, 9.43, 22.104], [8.066, 5.923, 21.909], [8.061, 9.425, 21.909], [6.045, 4.472, 16.567], [4.071, 9.428, 23.501], [1.521, 5.346, 15.046], [5.54, 5.929, 22.102], [5.225, 7.678, 23.921], [6.776, 3.998, 20.319], [2.813, 9.428, 21.917], [2.719, 9.316, 16.185], [4.495, 2.763, 18.72], [8.411, 2.51, 19.857], [1.02, 0.275, 16.138], [8.031, 7.677, 23.862], [6.81, 0.798, 20.178], [7.577, 3.002, 18.074], [1.408, 7.681, 22.402], [1.986, 7.665, 20.3], [2.78, 0.678, 23.872], [2.665, 9.53, 19.784], [9.946, 6.944, 16.07], [4.077, 5.928, 23.498], [6.996, 7.704, 20.226], [6.66, 4.18, 22.395], [4.017, 0.624, 20.163], [10.472, 7.681, 23.925], [5.227, 4.179, 23.922], [2.783, 7.681, 23.873], [1.328, 2.446, 18.404], [9.48, 4.168, 20.004], [9.32, 9.428, 23.493], [2.817, 5.932, 21.916], [0.289, 2.431, 22.104], [5.536, 9.43, 22.105], [7.439, 5.865, 18.447], [9.321, 2.429, 23.494], [6.962, 0.55, 15.323], [8.284, 9.634, 19.747], [5.223, 0.68, 23.925], [2.772, 2.263, 19.838], [8.03, 0.681, 23.858], [10.47, 0.679, 23.922], [2.474, 5.864, 19.475], [9.728, 8.124, 20.032], [8.033, 4.182, 23.871], [5.707, 0.914, 16.756], [6.653, 0.68, 22.393], [8.063, 2.437, 21.91], [5.368, 0.431, 18.712], [0.292, 5.931, 22.109], [10.474, 4.178, 23.924], [4.596, 5.989, 19.015], [1.406, 0.68, 22.4], [9.321, 5.927, 23.496], [5.962, 9.379, 14.532], [0.197, 6.319, 18.769], [6.655, 7.68, 22.392], [3.106, 0.39, 17.644], [5.97, 7.597, 18.532], [6.844, 7.635, 16.546], [1.543, 0.625, 20.29], [2.815, 2.426, 21.918], [8.831, 5.986, 19.901], [5.537, 2.43, 22.104], [5.812, 4.306, 18.613], [2.343, 5.131, 17.63], [2.006, 4.156, 20.294], [6.826, 9.512, 18.344], [7.485, 2.479, 15.342], [0.096, 0.056, 13.97], [7.976, 7.302, 14.433], [9.312, 0.767, 19.487], [3.344, 10.416, 14.611], [4.634, 2.96, 15.319], [1.266, 4.36, 16.506], [4.59, 10.385, 13.319], [4.267, 8.038, 16.239], [0.682, 6.829, 14.804], [1.527, 8.338, 14.916], [0.023, 3.742, 11.983], [5.664, 7.782, 15.16], [10.074, 3.995, 16.684], [4.437, 8.934, 18.908], [1.411, 8.725, 18.08], [4.032, 4.256, 13.705], [8.934, 4.741, 14.073], [9.188, 8.548, 17.77], [1.773, 1.502, 17.06], [8.579, 8.106, 16.042]]}, "structure_after_r2SCAN": {"cell_angstrom": [10.5, 10.5, 29.0], "elements": "O O O O O O O O Si O Si O O O Si O Si O O Si O Si O O Si Si Si O O O Si O O O Si O Si O O O Si O O O O O O O O Si Si Si Si O Si O O O O Si O O Si O Si O Si O O O Si Si Hf O O Hf Hf O O O O Hf O O O O O Hf O Hf O O O O Hf O O Hf O Hf O Hf O O O O O O Hf O O O O Hf Hf Hf O Hf O O Hf O O O Hf O Hf O O O Hf Hf O O Hf O Hf O O O Hf O Hf O O O O Pm O O O Pm Ge Ge O Ge O O Ge O O O O O O Ge Ge", "tags": "00101010110110110010100000011110010101010110100010100010111100111010101121212222121221211112112121121212221122221211212211212212212211211112121111111111111111111111111", "positions_angstrom": [[5.346, 7.885, 5.394], [6.791, 5.822, 5.795], [10.379, 0.093, 11.902], [0.037, 2.566, 6.61], [5.881, 6.755, 14.032], [3.437, 4.273, 8.029], [9.241, 1.918, 13.727], [1.665, 0.792, 5.642], [3.852, 8.097, 11.601], [5.906, 0.414, 9.93], [1.586, 2.216, 6.404], [7.282, 4.95, 9.803], [0.664, 10.012, 9.56], [2.336, 8.826, 7.14], [7.168, 10.174, 9.207], [1.761, 3.42, 9.904], [7.77, 0.373, 6.242], [4.191, 5.452, 5.77], [5.812, 5.304, 11.867], [1.474, 7.513, 7.617], [4.144, 0.98, 11.84], [8.383, 5.905, 6.064], [7.542, 0.557, 7.838], [5.347, 9.317, 7.59], [9.937, 8.491, 5.854], [5.214, 8.133, 8.705], [2.143, 9.734, 5.779], [2.361, 8.758, 11.448], [8.329, 6.155, 11.891], [4.389, 7.849, 10.062], [10.014, 0.339, 10.374], [5.153, 6.782, 7.79], [8.458, 3.424, 7.929], [4.139, 2.273, 9.613], [2.932, 2.97, 8.844], [3.286, 10.237, 9.594], [5.375, 6.476, 6.192], [10.671, 6.801, 13.119], [8.534, 5.994, 7.689], [4.853, 9.045, 12.436], [9.028, 3.075, 6.431], [9.04, 9.984, 15.117], [9.897, 4.611, 9.674], [8.937, 9.77, 5.943], [7.857, 3.575, 12.049], [9.098, 7.178, 5.317], [3.725, 9.862, 5.338], [1.899, 6.135, 6.837], [8.522, 10.307, 10.082], [8.52, 4.809, 8.799], [9.096, 6.393, 13.271], [2.922, 4.879, 6.598], [5.168, 9.394, 5.962], [10.449, 7.977, 7.308], [0.652, 8.242, 18.28], [0.84, 8.941, 5.075], [6.751, 8.574, 9.255], [10.096, 1.922, 9.964], [2.837, 3.12, 15.836], [0.209, 3.366, 10.363], [6.382, 10.398, 5.529], [2.355, 1.893, 7.79], [2.016, 9.204, 9.901], [3.721, 6.712, 12.432], [4.901, 5.81, 13.112], [8.192, 1.866, 5.734], [4.372, 0.804, 10.248], [2.261, 3.598, 5.806], [1.81, 7.704, 9.193], [8.988, 4.465, 5.579], [9.194, 3.37, 12.958], [7.294, 4.979, 11.407], [4.88, 2.792, 23.337], [5.884, 1.563, 13.835], [3.591, 4.545, 23.707], [8.651, 4.429, 16.177], [2.214, 4.544, 22.237], [1.092, 9.794, 21.941], [8.872, 6.287, 21.746], [8.866, 9.789, 21.746], [6.649, 4.99, 16.507], [4.876, 9.792, 23.338], [2.021, 5.654, 15.014], [6.345, 6.293, 21.939], [6.03, 8.042, 23.758], [7.547, 4.395, 20.174], [3.618, 9.792, 21.754], [2.979, 9.538, 15.986], [5.133, 3.188, 18.41], [9.143, 2.902, 19.647], [1.362, 0.642, 16.029], [8.836, 8.041, 23.699], [7.561, 1.149, 20.015], [8.228, 3.411, 17.914], [2.213, 8.045, 22.239], [2.74, 8.021, 20.124], [3.585, 1.042, 23.709], [3.404, 9.887, 19.563], [10.005, 6.765, 15.819], [4.882, 6.292, 23.335], [7.763, 8.031, 20.107], [7.465, 4.544, 22.232], [4.753, 1.006, 19.849], [11.277, 8.045, 23.762], [6.032, 4.543, 23.76], [3.588, 8.045, 23.71], [2.007, 2.78, 18.248], [10.225, 4.531, 19.825], [10.125, 9.792, 23.33], [3.622, 6.296, 21.754], [1.094, 2.794, 21.941], [6.341, 9.794, 21.942], [8.147, 6.249, 18.272], [10.127, 2.793, 23.331], [7.548, 1.008, 14.865], [9.029, 10.041, 19.636], [6.028, 1.044, 23.762], [3.49, 2.635, 19.634], [8.835, 1.045, 23.695], [11.275, 1.043, 23.759], [3.217, 6.218, 19.294], [10.42, 8.51, 19.749], [8.838, 4.546, 23.708], [6.513, 1.15, 16.557], [7.458, 1.044, 22.23], [8.869, 2.801, 21.747], [6.174, 0.696, 18.473], [1.097, 6.295, 21.946], [11.279, 4.542, 23.761], [5.296, 6.352, 18.895], [2.212, 1.044, 22.237], [10.126, 6.291, 23.333], [6.35, 9.77, 14.309], [0.849, 6.645, 18.524], [7.461, 8.044, 22.229], [3.624, 0.605, 17.37], [6.712, 7.909, 18.425], [7.255, 8.012, 16.332], [2.31, 0.974, 20.126], [3.62, 2.79, 21.755], [9.536, 6.336, 19.719], [6.342, 2.794, 21.941], [6.512, 4.659, 18.483], [2.977, 5.397, 17.503], [2.767, 4.522, 20.142], [7.627, 9.784, 18.234], [7.692, 3.01, 15.283], [0.443, 0.192, 13.925], [8.4, 7.58, 14.126], [10.046, 1.152, 19.286], [3.467, 10.599, 14.386], [5.291, 3.287, 15.508], [1.871, 4.576, 16.424], [4.842, 10.663, 13.253], [4.556, 8.371, 15.924], [0.915, 6.913, 14.701], [1.476, 8.566, 14.949], [0.011, 3.518, 11.998], [6.029, 8.174, 14.966], [10.676, 4.12, 16.482], [5.186, 9.278, 18.69], [2.049, 9.027, 17.913], [4.483, 4.572, 14.001], [9.138, 4.79, 13.968], [9.91, 8.755, 17.333], [2.315, 1.768, 16.895], [8.991, 8.298, 15.767]]}, "notes_on_the_results": {"known_limit": "Where our DFT code holds a lanthanide's 4f shell in the core, it uses pslibrary's PAW files with an added f projector. That projector was set by agreement with VASP, so a repeat in VASP isn't wholly independent. "}, "run_times": ["melt and quench of 2 cells with the learned potential PET-MAD, 64 runs (167 atoms): 2,065 to 4,726 s each on 4 vCPUs (AMD EPYC, Intel Xeon).", "r²SCAN relaxation in our DFT code, 127 runs (167 atoms): 105 to 1,175 s each on 16 vCPUs (AMD EPYC, Intel Xeon).", "HSE06 single point in our DFT code, 4 runs (167 atoms): 451 to 855 s each on 16 vCPUs (AMD EPYC)."]}